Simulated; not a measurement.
{"formula": "Ti3Si", "space_group": "I4/mmm", "property": "plasma frequency and Fermi velocity", "method": {"name": "r²SCAN", "program": "The DFT code and BoltzTraP2 26.3.1", "known_error": "In our tests on 28 metals, its plasma frequencies missed the measured ones by 13% in the median and were mostly too high, most of all in the magnets Fe and FeSn, at 1.7 and 2.6 times the measured."}, "notes": ["BoltzTraP2 interpolated the bands from 278 irreducible k-points. The sums over the Fermi surface are at 300 K, without spin–orbit coupling. The plasma frequency is Drude's, unscreened. All electrons are taken to have one mean free path λ, which isn't calculated. Correlations that make electrons heavier are left out."], "values": {"plasma_frequency_eV": 3.69, "rms_fermi_velocity_1e5_m_per_s": 3.38, "resistivity_times_mean_free_path_1e-16_ohm_m2": 13.2, "lowest_plasma_frequency_eV": 3.15, "highest_plasma_frequency_eV": 3.93, "resistivity_times_mean_free_path_along_best_axis_1e-16_ohm_m2": 12.4, "resistivity_times_mean_free_path_along_worst_axis_1e-16_ohm_m2": 15.3}, "structure": {"cell": {"a": 3.84, "c": 8.476}, "sites": [["Ti", "2a", 0, 0, 0], ["Ti", "4d", 0, 0.5, 0.25], ["Si", "2b", 0, 0, 0.5]], "relaxed_in": "r²SCAN", "starting_structure": "a calculated one from the Open Quantum Materials Database"}, "ground_state": {"method": "r²SCAN", "program": "dft", "energy_above_hull_meV_per_atom": 100, "magnetic_order": "none"}, "notes_on_the_results": {"notes": ["The plasma frequency is 3.93 eV in the ab plane and 3.15 along c, with a root mean square of 3.69. On their own k-mesh, these sums have 0.71 states per eV and atom at the Fermi level.", "The resistivity times λ is 12.4 × 10⁻¹⁶ Ω m² in the ab plane and 15.3 along c, with a harmonic mean of 13.2.", "The remaining notes are on the crystal's structure and ground state.", "Another structure of this formula, one from the Materials Project in space group P4_2/n, lies 91 meV per atom below the crystal."]}, "run_times": {"this_property": ["r²SCAN single point with band energies, 3 runs (4 atoms, 800 k-points): from 7 s (bands at 114 k-points) to 9 s (bands at 320 k-points) on 4 vCPUs (Intel Xeon), summing to 25 s.", "BoltzTraP2, band interpolation and Boltzmann transport, 2 runs (4 atoms, 4 bands): 5 s (114 irreducible k-points) and 5 s (278 irreducible k-points) on 4 vCPUs (AMD EPYC).", "Together these used 2.3 vCPU-minutes."]}}